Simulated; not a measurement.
{"formula": "EuPaN2", "space_group": "R-3m", "property": "band gap", "method": {"name": "HSE06, without phonons or spin–orbit coupling", "program": "dft", "known_error": "In our tests HSE06 left no gap in two magnets that are measured to have one of about 1 eV or more."}, "notes": ["The calculation keeps the crystal's symmetry, so it could miss a gap that needs orbitals or charges to order, or atoms to pair.", "The remaining notes are on the crystal's structure and ground state.", "Few compounds of Pa have been made, so a missing competing phase is likelier than usual.", "r²SCAN can make the volume of a compound of divalent Eu 5% too small.", "r²SCAN can choose the wrong magnetic order in a metal."], "values": {"band_gap_eV": 0.0}, "structure": {"cell": {"a": 3.579, "c": 17.448}, "sites": [["Eu", "3a", 0, 0, 0], ["Pa", "3b", 0, 0, 0.5], ["N", "6c", 0, 0, 0.2332]], "relaxed_in": "r²SCAN", "starting_structure": "a calculated one from the Alexandria database"}, "ground_state": {"method": "r²SCAN", "program": "dft", "energy_above_hull_meV_per_atom": 0, "band_gap_eV": 0.0, "band_gap_with_spin_orbit_eV": 0.0, "magnetic_order": "antiferromagnetic"}, "notes_on_the_results": {"notes": ["The remaining notes are on the crystal's structure and ground state.", "r²SCAN puts europium's filled 4f states too high, which often closes a gap. In that functional the crystal's electrons nearly fill whole bands, so the real one may well be a semiconductor. DFT can miss strong correlation in the 5f bands of protactinium, so the real states at the Fermi level may be quite different."]}, "run_times": {"this_property": ["HSE06 single point with band energies, 2 runs (8 atoms, 128 k-points, bands at 7 k-points, spin-polarised): 2.1 to 4.5 min each on 16 vCPUs.", "PBEsol+U single point, 4 runs (8 atoms, 16 k-points, spin-polarised): 9 to 26 s each on 4 vCPUs (Intel Xeon), summing to 54 s.", "PBEsol+U search for the lowest filling of the orbitals (8 atoms, 16 k-points, spin-polarised, light settings): 6 s on 4 vCPUs (Intel Xeon).", "Together these used 1.8 vCPU-hours."]}}